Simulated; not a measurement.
{"formula": "LiZn5F12", "space_group": "Cmmm", "property": "orbital make-up of the electronic states", "method": {"name": "r²SCAN, with Löwdin's projections of the states", "program": "our DFT code", "known_error": "In our tests on 61 crystals, our DFT code and VASP agreed within 0.05 eV on a centre and 1 point on a share nine times in ten, but another choice of orbitals often changes a share by 10 to 60% of itself, and typically moves a centre by 0.1 eV, or by 0.3 for an early metal's d and 0.7 for a metal's p."}, "notes": ["Our DFT code projects the states on free atoms' orbitals, made orthogonal by Löwdin's method, and our own script averages over energy, so counts and shares are approximate.", "A shell's centre is the mean energy of the middle 80% of its filled states, over all its element's atoms, and its marks are the means around their 10% and 90% points. Its count includes its share of the bonds, so a formally empty shell has one too.", "What a shell has below the lowest energy that is counted, as in the 2s bands of N, O and F, is left out, so its count can be short.", "In our tests against measurement (in arXiv:1505.05245 and arXiv:2007.11150), r²SCAN put the d states of Zn and Cd 1.6 to 3.2 eV too high.", "Energies are from the Fermi level, and states are counted down to −12 eV, or −17 for Zn 3d. A shell may have gaps between its marks, so its centre is a mean and needn't be a level. Weight in a distant band can pull a mark far out, and the centre too.", "Densities of states are of both spins, and are converged to about 5%, except beside narrow peaks and in dips. Those at the Fermi level are averaged over about 0.1 eV, so beside a steep edge they take in its tail.", "The rest of the states lies in shells that aren't named, such as most elements' outer s, or in no orbital, as between the atoms. Most metals' empty p shells aren't projected on, so their neighbours' counts and shares take in part of that weight.", "The remaining notes are on the crystal's structure and ground state.", "Without a U, r²SCAN can turn an insulating oxide or halide with moments into a metal.", "r²SCAN can give a metal moments that are too large, or that the real one lacks, and can choose the wrong order."], "caution": "The crystal's structure or ground state is in some doubt; see the notes after the results.", "structure": {"cell": {"a": 6.53, "b": 6.624, "c": 9.279}, "sites": [["Li", "2a", 0, 0, 0], ["Zn", "2c", 0.5, 0, 0.5], ["Zn", "4k", 0, 0, 0.3276], ["Zn", "4l", 0, 0.5, 0.1606], ["F", "4h", 0.1938, 0, 0.5], ["F", "4i", 0, 0.3014, 0], ["F", "8n", 0, 0.3036, 0.3338], ["F", "8o", 0.2025, 0, 0.1714]], "relaxed_in": "r²SCAN", "starting_structure": "a guess, made by putting other elements into another crystal's structure, and relaxing or resizing it with learned potentials"}, "values": {"filled_shells": {"Zn 3d": {"electrons_per_atom": 9.9, "centre_eV": -3.38, "lower_mark_eV": -5.0, "upper_mark_eV": -1.1}, "F 2p": {"electrons_per_atom": 5.7, "centre_eV": -2.61, "lower_mark_eV": -5.1, "upper_mark_eV": -0.7}}, "states_at_the_fermi_level_per_eV_per_atom": 0.3, "mean_states_per_eV_per_atom_in_ranges_from_the_fermi_level": {"−1.5 to 0 eV": 1.0, "−0.3 to 0 eV": 0.57, "0 to 0.3 eV": 0.19, "0 to 1.5 eV": 0.038}, "shares_at_the_fermi_level_percent": {"F 2p": 61, "Zn 3d": 38, "the rest": 1}, "states_at_the_fermi_level_per_eV_per_atom_of_its_element": {"Zn 3d": 0.41, "F 2p": 0.28}}, "ground_state": {"method": "r²SCAN", "program": "our DFT code", "energy_above_hull_meV_per_atom": 0, "magnetic_order": "ferromagnetic", "kind_of_order_is_decided_in_this_method": false}, "notes_on_the_results": {"notes": ["Within 1.5 eV of the Fermi level the density of states, per eV and atom and averaged over about 0.1 eV, is highest (1.78) at −1.45 eV. It stays above half of that from −2.12 to −0.83 eV, which reaches beyond those 1.5 eV. Within 1.5 eV of the Fermi level it is lowest (0.000) at the upper end of that range.", "The remaining notes are on the crystal's structure and ground state.", "The magnetic order is undecided, since a rougher run with opposed spins, which are slight within the atomic spheres, ended near or below parallel spins and wasn't followed up.", "The ground state's Fermi level lies about 0.2 eV below a gap of about 4.9 eV, with 1 hole between them for every 18 atoms."]}, "run_times": {"this_property": ["Our DFT code, r²SCAN single point with density of states (18 atoms, 256 k-points, 1,372-point k-mesh for the density of states, spin-polarised): 88 s on 16 vCPUs (Intel Xeon)."]}}